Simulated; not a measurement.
{"formula": "CoZr2S4", "space_group": "Cm", "property": "spontaneous polarisation and its reversal", "method": {"name": "r²SCAN, with a search for a non-polar structure from which the Berry phase could be followed, at 0 K", "program": "The DFT code, with our own scripts for that search", "known_error": "The error of these figures isn't known, since our tests against measurement counted no such run."}, "notes": ["The search went on to far references, which take a large shear, or a shift of over 1.2 Å for some atom or 0.56 Å as a root mean square.", "References were sought only in the cell of the crystal's magnetic order. An antipolar order that needs a larger cell wasn't tried, and could lie far lower, even below the crystal.", "The remaining notes are on the crystal's structure and ground state.", "r²SCAN's large moments can open a gap in a chalcogenide or pnictide of Fe, Co or Ni that is really a metal, as FeSe is, though a real gap may also be over twice as wide.", "r²SCAN can choose the wrong magnetic order, or give one to a crystal that really has none.", "r²SCAN puts the magnetic metals Cr, Fe and Co too low in energy beside many of their compounds, so this crystal's energy above the hull may be too high."], "caution": "The crystal's structure or ground state is in some doubt; see the notes after the results.", "values": {"spontaneous_polarisation_μC_per_cm2": null, "switching_barrier_upper_bound_meV_per_atom": null, "polar_well_depth_upper_bound_meV_per_atom": null, "ideal_switching_field_upper_bound_MV_per_cm": null}, "structure": {"cell": {"a": 13.263, "b": 3.669, "c": 6.32, "beta": 117.77}, "sites": [["Co", "2a", 0, 0, 0], ["Zr", "2a", 0.1778, 0, 0.4995], ["Zr", "2a", 0.6751, 0, 0.0109], ["S", "2a", 0.0517, 0, 0.7096], ["S", "2a", 0.3036, 0, 0.2956], ["S", "2a", 0.5441, 0, 0.2108], ["S", "2a", 0.8033, 0, 0.7916]], "relaxed_in": "r²SCAN", "starting_structure": "a calculated one from the Materials Project"}, "ground_state": {"method": "r²SCAN", "program": "dft", "energy_above_hull_meV_per_atom": 43, "magnetic_order": "ferromagnetic", "kind_of_order_is_decided_in_this_method": false}, "notes_on_the_results": {"notes": ["No polarisation or barrier is given. The reference is a non-polar structure halfway to the reversed crystal, but it came out with no gap, or one under 0.15 eV, which in a magnet may be a failing of the calculation. Each atom is taken straight to a nearby place of its kind in the reversed copy, so routes on which a group turns far, and most on which layers slide, aren't tried.", "Relaxed with its symmetry held, the reference has space group P2/m, and came out 97.1 meV per atom above the crystal.", "With its own axes and origin, it has a = 6.18 Å, b = 3.633 Å, c = 6.26 Å and beta = 108.7°, with Co at 1a (0, 0, 0), Zr at 1e (0.5, 0.5, 0), Zr at 1g (0.5, 0, 0.5), S at 2m (0.2438, 0, 0.7522) and S at 2n (0.2353, 0.5, 0.2477).", "This reference did relax, but we give no depth for the polar well where a calculation on its route failed or is in doubt.", "A far one, in space group C2/m, lies 88.8 meV per atom above the crystal. It gives no polarisation, since it came out with no gap, or one under 0.15 eV, which in a magnet may be a failing of the calculation.", "A far one, in space group P2/m, lies 97.2 meV per atom above the crystal. It gives no polarisation, since it came out with no gap, or one under 0.15 eV, which in a magnet may be a failing of the calculation.", "The remaining notes are on the crystal's structure and ground state.", "The magnetic order is undecided, since an order that lay near or below parallel spins in rougher runs has no final run on this structure.", "A distortion to a lower symmetry strains the crystal by up to 0.3% and shifts atoms by up to 0.07 Å, which is averaged out in the structure that is given."]}, "run_times": {"this_property": ["r²SCAN relaxation, 8 runs (14 atoms, spin-polarised): from 31 s (144 k-points, 5 steps) to 59 s (80 k-points, 11 steps) on 16 vCPUs (AMD EPYC), summing to 6.8 min.", "The learned potential PET-OMat, screening of polarisation-switching paths (14 atoms, 2 paths): 9 s on 4 vCPUs (Intel Xeon).", "r²SCAN single point (14 atoms, 336 k-points, spin-polarised): 55 s on 16 vCPUs (AMD EPYC).", "Together these used 2.1 vCPU-hours."]}}